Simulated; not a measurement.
{"formula": "NbFe2Ir", "space_group": "P4/mmm", "property": "band gap", "method": {"name": "HSE06, without phonons or spin–orbit coupling", "program": "dft", "known_error": "In our tests HSE06 closed several narrow gaps, of up to 0.3 eV, and an optical one of 0.75 eV. A zero can also be false where the real crystal has a lower symmetry."}, "notes": ["The remaining notes are on the crystal's structure and ground state.", "r²SCAN puts the magnetic metals Cr, Fe and Co too low in energy beside many of their compounds, so one that has been made can seem unstable, most of all where that element is among its competing phases.", "r²SCAN can give a metal moments that are too large, or that the real one lacks, and can choose the wrong order."], "values": {"band_gap_eV": 0.0}, "structure": {"cell": {"a": 3.871, "c": 3.663}, "sites": [["Nb", "1a", 0, 0, 0], ["Fe", "2e", 0, 0.5, 0.5], ["Ir", "1c", 0.5, 0.5, 0]], "relaxed_in": "r²SCAN", "starting_structure": "a calculated one from the Alexandria database"}, "ground_state": {"method": "r²SCAN", "program": "dft", "energy_above_hull_meV_per_atom": 121, "band_gap_eV": 0.0, "band_gap_with_spin_orbit_eV": 0.0, "magnetic_order": "antiferromagnetic"}, "run_times": {"this_property": ["HSE06 single point with band energies (4 atoms, 250 k-points, bands at 6 k-points, spin-polarised): 25 s on 16 vCPUs (AMD EPYC).", "HSE06 single point (4 atoms, 250 k-points, spin-polarised): 13 s on 16 vCPUs (AMD EPYC).", "Together these used 10 vCPU-minutes."]}}